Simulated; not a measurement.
{"formula": "K3NaHf2O6", "space_group": "C2/m", "property": "relaxed structure and formation energy", "method": {"name": "r²SCAN", "program": "dft", "known_error": "On oxides and halides in our tests, it missed measured formation enthalpies by 0.07 eV per atom and volumes by 1% on average. Its competing phases and elements may have used any of our builds. Put on one zero, their energies agreed within 0.13 meV per atom in nine of ten, but about one magnetic run in fifty ended in another state."}, "notes": ["A learned potential took the relaxation's first steps, and DFT finished it. No distortion of lower symmetry was looked for, except any that an order of spins or orbitals brings, so the crystal may be unstable against one.", "The values with spin–orbit coupling rest on a further run, with no atom moved. All the others leave it out.", "The hull is built from a list of measured and predicted phases of these elements, in the same method. Most of those were relaxed by a learned potential and then loosely by DFT, which in a few left the potential's cell as it was.", "In our tests the cohesive energies of 22 transition metals missed by 0.4 eV per atom on average, and a compound carries its elements' errors in proportion.", "A label such as K1 counts that element's sites, in the structure's order.", "The formation energy is relative to bcc K, bcc Na, hcp Hf and O₂ molecules.", "Our list of phases has no other structure of this formula, so none was compared.", "The gap in r²SCAN is typically 20 to 30% too narrow, by our tests."], "structure": {"cell": {"a": 5.687, "b": 9.85, "c": 6.431, "beta": 107.1}, "sites": [["K", "2a", 0, 0, 0], ["K", "4g", 0, 0.3439, 0], ["Na", "2d", 0, 0.5, 0.5], ["Hf", "4h", 0, 0.1671, 0.5], ["O", "4i", 0.1871, 0, 0.6826], ["O", "8j", 0.2493, 0.1884, 0.3136]], "relaxed_in": "r²SCAN", "before_relaxation": {"source": "a guess, made by putting other elements into another crystal's structure, and relaxing or resizing it with learned potentials", "space_group": "C2/m", "cell": {"a": 5.691, "b": 9.85, "c": 6.429, "beta": 107.12}, "sites": [["K", "2a", 0, 0, 0], ["K", "4g", 0, 0.3442, 0], ["Na", "2d", 0, 0.5, 0.5], ["Hf", "4h", 0, 0.1671, 0.5], ["O", "4i", 0.1862, 0, 0.6826], ["O", "8j", 0.2489, 0.1887, 0.3136]]}}, "values": {"formation_energy_eV_per_atom": -2.78, "energy_above_hull_meV_per_atom": 0, "cohesive_energy_eV_per_atom": 5.56, "band_gap_eV": 5.13, "gap_is_direct": true, "least_direct_gap_eV": 5.13, "density_g_per_cm3": 5.72, "volume_Å3_per_atom": 14.35, "magnetic_order": "none", "formation_energy_with_spin_orbit_eV_per_atom": -2.778, "band_gap_with_spin_orbit_eV": 5.1, "least_direct_gap_with_spin_orbit_eV": 5.12, "dimensions_of_bonding": 3, "is_polar": false, "nearest_neighbours_Å": {"Hf–O": 2.12, "Na–O": 2.4, "K–O": 2.56}, "neighbours": {"K1": "6 O (2 at 2.56 and 4 at 2.80 Å)", "K2": "6 O (2 at 2.60, 2 at 2.75 and 2 at 2.81 Å)", "Na": "6 O (2 at 2.40 and 4 at 2.43 Å) [NaO₆ octahedron, angles 80 to 100°]", "Hf": "6 O at 2.12 Å [HfO₆ octahedron, angles 78 to 96°]", "O1": "2 Hf at 2.12 Å (102° apart), 1 Na at 2.40 Å and 3 K (1 at 2.56 and 2 at 2.75 Å)", "O2": "2 Hf at 2.12 Å (101° apart), 1 Na at 2.43 Å and 3 K (1 at 2.60, 1 at 2.80 and 1 at 2.81 Å)"}, "shortest_distances_of_other_pairs_Å": {"K–K": 3.08, "Hf–Hf": 3.28, "Na–Hf": 3.28, "K–Na": 3.56, "K–Hf": 3.61}, "lowest_mixture_of_other_formulas": [{"formula": "K2HfO3", "space_group": "P6_3/mcm", "share_of_atoms": 0.75, "formation_energy_eV_per_atom": -2.722, "structure_is_from": "the Materials Project"}, {"formula": "Na2HfO3", "space_group": "C2/c", "share_of_atoms": 0.25, "formation_energy_eV_per_atom": -2.848, "structure_is_by_analogy": true}], "energy_above_that_mixture_meV_per_atom": -27}, "notes_on_the_results": {"notes": ["Through its 6 O, Na shares edges with 6 Hf. Through its 6 O, Hf shares edges with 3 Na and 3 Hf. That count leaves out K.", "The relaxed crystal is itself among the listed phases, one built by analogy with a form of K₃NaSn₂O₆.", "No moments survive from a start with parallel spins.", "The band gap is direct, at the zone-boundary point k = (0, 1, 0). The conduction bands are as low at the zone-boundary point k = (0.5, 0.5, −0.5), to within 0.01 eV. Here k is in the reciprocal axes of the conventional cell."]}, "run_times": {"relaxation_and_ground_state": ["The learned potential PET-MAD, first guess at the structure, which DFT may not use (12 atoms): 16 s on 4 vCPUs (Intel Xeon).", "r²SCAN single point, 3 runs (12 atoms): from 11 s (40 k-points) to 27 s (245 k-points) on 4 vCPUs (Intel Xeon), summing to 64 s.", "r²SCAN relaxation (12 atoms, 63 k-points, 4 steps): 21 s on 4 vCPUs (Intel Xeon).", "r²SCAN single point with band energies (12 atoms, 4×4×4 k-mesh, bands at 127 k-points): 25 s on 16 vCPUs (Intel Xeon).", "r²SCAN single point with band energies, 2 runs (12 atoms, 4×4×4 k-mesh): 17 s (bands at 15 k-points) and 18 s (bands at 27 k-points) on 4 vCPUs (Intel Xeon).", "r²SCAN+SOC single point with band energies (12 atoms, 40 k-points, bands at 9 k-points): 9 s on 16 vCPUs (Intel Xeon).", "Together these used 18 vCPU-minutes."]}}